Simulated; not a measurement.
{"formula": "Sr2HfO4", "space_group": "I4/mmm", "property": "Seebeck coefficient against doping and temperature", "of": {"carriers": "holes"}, "method": {"name": "Boltzmann equation at a constant relaxation time, on r²SCAN's bands with spin–orbit coupling", "program": "The DFT code and BoltzTraP2 26.3.1", "known_error": "In our only tests with gaps over 1 eV in r²SCAN, on three oxides and TiCoSb, whose gaps reach 2.2 eV, it fell short of all 14 measured coefficients, typically by a third."}, "notes": ["BoltzTraP2 interpolated the bands from 199 k-points that symmetry leaves distinct, and misses further points near the edges by about 1 meV.", "Each mass is that of one parabolic band with as many holes and the same conductivity or Seebeck coefficient.", "The values without an axis are for grains of all orientations side by side.", "While one sign of carrier conducts, the coefficient depends on how the relaxation time changes with energy, and not on its length. The second set of values has scattering in proportion to the density of states, which in doped crystals missed measurements by more, nearly always falling short, and sometimes had the wrong sign.", "Doping only moves the Fermi level in the static crystal's bands, which is crude at 10²¹ per cm³. Phonon drag and polarons are left out, and whether the crystal can be so doped or so heated isn't calculated.", "The remaining notes are on the crystal's structure and ground state.", "The gap in r²SCAN is typically 20 to 30% too narrow, by our tests."], "caution": "Some of these results are doubtful; see the notes after them.", "structure": {"cell": {"a": 4.09, "c": 12.745}, "sites": [["Sr", "4e", 0, 0, 0.3526], ["Hf", "2a", 0, 0, 0], ["O", "4c", 0, 0.5, 0], ["O", "4e", 0, 0, 0.1643]], "relaxed_in": "r²SCAN", "starting_structure": "a calculated one from the Materials Project"}, "values": {"net_doping_per_cm3": [1e+18, 1e+19, 1e+20, 1e+21], "seebeck_coefficient_microvolt_per_K": {"300 K": [674, 476, 285, 126], "600 K": [781, 583, 386, 199], "900 K": [838, 640, 442, 248]}, "seebeck_coefficient_with_scattering_by_density_of_states_microvolt_per_K": {"300 K": [587, 389, 200, 57], "600 K": [697, 499, 303, 121], "900 K": [763, 565, 367, 177]}, "seebeck_coefficient_by_axis_microvolt_per_K": {"a": {"300 K": [663, 465, 273, 116], "600 K": [779, 581, 385, 202], "900 K": [848, 650, 452, 261]}, "c": {"300 K": [682, 484, 293, 133], "600 K": [782, 584, 387, 196], "900 K": [830, 632, 434, 239]}}, "conductivity_over_relaxation_time_1e18_per_ohm_m_s": {"300 K": [0.016, 0.16, 1.5, 14], "600 K": [0.011, 0.11, 1.1, 9.9], "900 K": [0.0079, 0.079, 0.78, 7.3]}, "conductivity_over_relaxation_time_by_axis_1e18_per_ohm_m_s": {"a": {"300 K": [0.01, 0.1, 1.0, 8.1], "600 K": [0.0069, 0.068, 0.67, 6.0], "900 K": [0.0049, 0.049, 0.49, 4.6]}, "c": {"300 K": [0.027, 0.27, 2.6, 25], "600 K": [0.02, 0.2, 2.0, 18], "900 K": [0.014, 0.14, 1.4, 13]}}, "fermi_level_below_the_valence_band_top_eV": {"300 K": [-0.13, -0.07, -0.01, 0.08], "600 K": [-0.34, -0.22, -0.1, 0.03], "900 K": [-0.58, -0.4, -0.22, -0.04]}, "conductivity_mass_in_electron_masses": {"300 K": [1.8, 1.8, 1.8, 2.1], "600 K": [2.5, 2.5, 2.5, 2.8], "900 K": [3.6, 3.6, 3.6, 3.9]}, "seebeck_mass_in_electron_masses": {"300 K": [4.0, 4.1, 4.2, 4.8], "600 K": [4.6, 4.6, 4.7, 4.7], "900 K": [4.8, 4.8, 4.8, 4.8]}, "highest_power_factor_over_relaxation_time_1e10_W_per_m_K2_s": {"300 K": 22, "600 K": 39, "900 K": 45}, "doping_at_that_power_factor_per_cm3": {"300 K": 9e+20, "600 K": 1e+21, "900 K": 1e+21}, "seebeck_coefficient_at_that_power_factor_microvolt_per_K": {"300 K": 133, "600 K": 199, "900 K": 248}, "gap_of_these_bands_eV": 4.27}, "ground_state": {"method": "r²SCAN", "program": "dft", "energy_above_hull_meV_per_atom": 25, "magnetic_order": "none"}, "notes_on_the_results": {"notes": ["The bands have a gap of 4.27 eV, against a gap of 4.28 eV without spin–orbit coupling.", "Within 0.3 eV of their top, the valence bands have maxima at the zone-boundary point k = (0.5, 0.5, 0) (2 valleys), at Γ (one valley, 0.05 eV lower), at Γ (one valley, 0.15 eV lower), at a point near k = (0.33, 0, 1) (4 valleys, 0.20 eV lower) and further off at other points. Here k is in the reciprocal axes of the conventional cell. Valleys with a barrier of under 15 meV between them count as one.", "The highest power factor is sought among the dopings of 10¹⁷ to 10²¹ per cm³ that give the coefficient the carriers' own sign, and leave the Fermi level within 0.5 eV of the gap. At 600 and 900 K it is still rising at one of those limits.", "The remaining notes are on the crystal's structure and ground state.", "Another structure of this formula, one from the Materials Project in space group P4_2/ncm, lies 13 meV per atom below the crystal."]}, "run_times": {"this_property": ["r²SCAN+SOC single point with band energies, 3 runs (7 atoms, 100 k-points): from 9 s (bands at 48 k-points) to 11 s (bands at 116 k-points) on 16 vCPUs (AMD EPYC), summing to 29 s.", "BoltzTraP2, band interpolation and Boltzmann transport (7 atoms, 12 bands, 199 irreducible k-points): 8 s on 4 vCPUs (AMD EPYC).", "BoltzTraP2, band interpolation and search for valleys (7 atoms, 12 bands, 199 irreducible k-points): 5 s on 4 vCPUs (AMD EPYC).", "Together these used 8.6 vCPU-minutes."]}}